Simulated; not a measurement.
{"formula": "K2Si2O5", "space_group": "Cc", "property": "spin–orbit splittings at the band edges", "method": {"name": "r²SCAN with spin–orbit coupling", "program": "dft", "known_error": "In our tests on 11 semiconductors with no atom heavier than tellurium, r²SCAN's split-off energies were typically 5% under the measured ones (in Carrier and Wei, arXiv:cond-mat/0403409), while its gaps are usually too narrow, and its spin splittings have had only one test against measurement (Sakano et al., arXiv:1205.3005)."}, "notes": ["The bands, and so the gap, were made self-consistent with spin–orbit coupling, with no atom moved.", "The remaining notes are on the crystal's structure and ground state.", "The gap in r²SCAN is typically 20 to 30% too narrow, by our tests."], "structure": {"cell": {"a": 16.445, "b": 11.258, "c": 9.958, "beta": 116.19}, "sites": [["K", "4a", 0, 0.015, 0], ["K", "4a", 0.0221, 0.2366, 0.7626], ["K", "4a", 0.0611, 0.4768, 0.9441], ["K", "4a", 0.1587, 0.2236, 0.6012], ["K", "4a", 0.3106, 0.2318, -0.0035], ["K", "4a", 0.363, 0.2413, 0.4082], ["Si", "4a", 0.1046, 0.2713, 0.2158], ["Si", "4a", 0.2007, 0.0269, 0.3541], ["Si", "4a", 0.2205, 0.4839, 0.8026], ["Si", "4a", 0.3284, 0.0175, 0.7001], ["Si", "4a", 0.3416, 0.4823, 0.6433], ["Si", "4a", 0.446, 0.2525, 0.8028], ["O", "4a", 0.0404, 0.298, 0.3023], ["O", "4a", 0.047, 0.2432, 0.0455], ["O", "4a", 0.1199, 0.058, 0.7625], ["O", "4a", 0.1614, 0.3804, 0.8191], ["O", "4a", 0.1658, 0.3915, 0.2402], ["O", "4a", 0.1791, 0.1705, 0.3202], ["O", "4a", 0.2374, 0.015, 0.5372], ["O", "4a", 0.2557, 0.4411, 0.677], ["O", "4a", 0.2907, 0.0039, 0.828], ["O", "4a", 0.3086, 0.4815, 0.4605], ["O", "4a", 0.3647, 0.1558, 0.7126], ["O", "4a", 0.3818, 0.3959, 0.22], ["O", "4a", 0.4004, 0.0818, 0.2235], ["O", "4a", 0.4155, 0.3716, 0.6954], ["O", "4a", 0.4641, 0.2762, 0.9689]], "relaxed_in": "r²SCAN", "starting_structure": "a measured one from the Crystallography Open Database"}, "values": {"r²SCAN_gap_without_the_coupling_eV": 5.09, "r²SCAN_gap_with_the_coupling_eV": 5.09, "valence_top_at": "Γ", "conduction_bottom_at": "Γ", "valence_spin_splitting_meV": 0, "valence_spin_splitting_coefficient_α_eV_Å": "under 0.05", "conduction_spin_splitting_meV": 0, "conduction_spin_splitting_coefficient_α_eV_Å": "under 0.05"}, "ground_state": {"method": "r²SCAN", "program": "dft", "energy_above_hull_meV_per_atom": 0, "magnetic_order": "none"}, "notes_on_the_results": {"notes": ["Without the coupling, neither edge is a threefold level that lies clear of the other bands, so no split-off energy is given.", "Spins at the valence edge: the band's two branches lie within 1 meV of each other. Near Γ they have no splitting that is linear in k, or one with a coefficient under 0.05 eV Å. The fit gives about 0.008, which is too small to be resolved here.", "Spins at the conduction edge: the band's two branches lie within 1 meV of each other. Near Γ they have no splitting that is linear in k, or one with a coefficient under 0.05 eV Å."]}, "run_times": {"this_property": ["r²SCAN+SOC single point with band energies (54 atoms, 12 k-points, with a search for the band edges over many further k-points): 4.8 min on 16 vCPUs (AMD EPYC)."]}}